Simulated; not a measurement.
{"formula": "Mn2Pd8Pt", "space_group": "C2/m", "property": "orbital make-up of the electronic states", "method": {"name": "r²SCAN, with Löwdin's projections of the states", "program": "our DFT code", "known_error": "In our tests on 61 crystals, our DFT code and VASP agreed within 0.05 eV on a centre and 1 point on a share nine times in ten, but another choice of orbitals often changes a share by 10 to 60% of itself, and typically moves a centre by 0.1 eV, or by 0.3 for an early metal's d and 0.7 for a metal's p."}, "notes": ["Our DFT code projects the states on free atoms' orbitals, made orthogonal by Löwdin's method, and our own script averages over energy, so counts and shares are approximate.", "A shell's centre is the mean energy of the middle 80% of its filled states, over all its element's atoms, and its marks are the means around their 10% and 90% points. Its count includes its share of the bonds, so a formally empty shell has one too.", "Energies are from the Fermi level, and states are counted down to −12 eV. A shell may have gaps between its marks, so its centre is a mean and needn't be a level. Weight in a distant band can pull a mark far out, and the centre too.", "Densities of states are of both spins, and are converged to about 5%, except beside narrow peaks and in dips. Those at the Fermi level are averaged over about 0.1 eV, so beside a steep edge they take in its tail.", "The rest of the states lies in shells that aren't named, such as most elements' outer s, or in no orbital, as between the atoms. Most metals' empty p shells aren't projected on, so their neighbours' counts and shares take in part of that weight.", "These states are calculated without spin–orbit coupling, which would split Pt 5d.", "The remaining notes are on the crystal's structure and ground state.", "r²SCAN can give a metal moments that are too large, or that the real one lacks, and can choose the wrong order."], "structure": {"cell": {"a": 14.02, "b": 3.931, "c": 6.163, "beta": 105.38}, "sites": [["Mn", "4i", 0.275, 0, 0.3552], ["Pd", "4i", 0.0959, 0, 0.4583], ["Pd", "4i", 0.1812, 0, 0.9125], ["Pd", "4i", 0.3584, 0, 0.8053], ["Pd", "4i", 0.4546, 0, 0.2707], ["Pt", "2a", 0, 0, 0]], "relaxed_in": "r²SCAN", "starting_structure": "a calculated one from the Alexandria database"}, "values": {"filled_shells": {"Mn 3d": {"electrons_per_atom": 5.4, "centre_eV": -3.0, "lower_mark_eV": -4.6, "upper_mark_eV": -1.1}, "Pd 4d": {"electrons_per_atom": 9.3, "centre_eV": -2.62, "lower_mark_eV": -4.7, "upper_mark_eV": -0.6}, "Pt 5d": {"electrons_per_atom": 9.0, "centre_eV": -2.76, "lower_mark_eV": -4.9, "upper_mark_eV": -0.4}}, "states_at_the_fermi_level_per_eV_per_atom": 0.94, "mean_states_per_eV_per_atom_in_ranges_from_the_fermi_level": {"−1.5 to 0 eV": 1.56, "−0.3 to 0 eV": 1.33, "0 to 0.3 eV": 0.62, "0 to 1.5 eV": 0.4}, "shares_at_the_fermi_level_percent": {"Pd 4d": 72, "Pt 5d": 15, "Mn 3d": 3, "the rest": 10}, "states_at_the_fermi_level_per_eV_per_atom_of_its_element": {"Mn 3d": 0.18, "Pd 4d": 0.93, "Pt 5d": 1.54}}, "ground_state": {"method": "r²SCAN", "program": "our DFT code", "energy_above_hull_meV_per_atom": 35, "magnetic_order": "antiferromagnetic"}, "notes_on_the_results": {"notes": ["Within 1.5 eV of the Fermi level the density of states, per eV and atom and averaged over about 0.1 eV, is highest (1.83) at the lower end of that range. Within 1.5 eV of the Fermi level it is lowest (0.26) at +0.50 eV."]}, "run_times": {"this_property": ["Our DFT code, r²SCAN single point with density of states (11 atoms, 600 k-points, 3,179-point k-mesh for the density of states, spin-polarised): 5.0 min on 16 vCPUs (AMD EPYC)."]}}